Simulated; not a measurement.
{"formula": "Li5MnH8", "space_group": "Cmmm", "property": "electric field gradients and quadrupole couplings", "method": {"name": "r²SCAN", "program": "dft", "known_error": "In our tests on 74 crystals, none a known magnet or with a U, 83 quadrupole couplings lay typically 10% from the measured ones, but small ones can be far off, and in four salts with nearly degenerate d orbitals Fe's Mössbauer splittings were mostly 1.6 to 3 times too large."}, "notes": ["The gradients are for atoms at rest. Vzz is the tensor's principal value of largest size. A coupling is the size of eQVzz/h, for the isotope's tabulated quadrupole moment Q (Stone, IAEA, INDC(NDS)-0833, 2021). A site's number counts its element's sites in the structure's order.", "The gradients are those of the magnetic state, whose order, uneven filling of the orbitals or slight distortion can give a site a gradient or an asymmetry that the structure's symmetry forbids. Where it makes a site's atoms differ, the largest is given. An NQR line leaves out the hyperfine field of that order, which would split it.", "Our tests had no ²H.", "The remaining notes are on the crystal's structure and ground state.", "r²SCAN can choose the wrong magnetic order, or give one to a crystal that really has none."], "caution": "The crystal's structure or ground state is in some doubt; see the notes after the results.", "values": {"sites": {"Li1": {"Vzz_1e21_V_per_m2": 0.21, "asymmetry": 0.17, "isotope": "7Li", "quadrupole_coupling_size_MHz": 0.206, "highest_NQR_line_MHz": 0.103}, "Li2": {"Vzz_1e21_V_per_m2": 0.102, "asymmetry": 0.62, "isotope": "7Li", "quadrupole_coupling_size_MHz": 0.098, "highest_NQR_line_MHz": 0.052}, "Mn": {"Vzz_1e21_V_per_m2": 12.8, "asymmetry": 0.09, "Vzz_axis": "along a", "isotope": "55Mn", "quadrupole_coupling_size_MHz": 102, "highest_NQR_line_MHz": 30.5}, "H1": {"Vzz_1e21_V_per_m2": -0.176, "asymmetry": 0.02, "isotope": "2H", "quadrupole_coupling_size_MHz": 0.012, "highest_NQR_line_MHz": 0.009}, "H2": {"Vzz_1e21_V_per_m2": 0.69, "asymmetry": 0.23, "isotope": "2H", "quadrupole_coupling_size_MHz": 0.048, "highest_NQR_line_MHz": 0.039}, "H3": {"Vzz_1e21_V_per_m2": 0.71, "asymmetry": 0.2, "isotope": "2H", "quadrupole_coupling_size_MHz": 0.049, "highest_NQR_line_MHz": 0.039}}}, "structure": {"cell": {"a": 5.524, "b": 7.844, "c": 5.69}, "sites": [["Li", "2a", 0, 0, 0], ["Li", "8m", 0.25, 0.25, 0.2417], ["Mn", "2d", 0, 0, 0.5], ["H", "4i", 0, 0.2503, 0], ["H", "4j", 0, 0.2093, 0.5], ["H", "8o", 0.2064, 0, 0.2904]], "relaxed_in": "r²SCAN", "starting_structure": "a calculated one, made by putting other elements into a structure from the Materials Project or the Crystallography Open Database and relaxing it with the learned potential PET-OMat"}, "ground_state": {"method": "r²SCAN", "program": "dft", "energy_above_hull_meV_per_atom": 27, "magnetic_order": "antiferromagnetic"}, "notes_on_the_results": {"notes": ["By Löwdin's projections, Mn's d orbitals hold 5.78 electrons, and dxy + dx²−y² − (dxz + dyz)/2 − dz² is +0.78, with z along the axis of Vzz. These counts move charge from anions to cations, so they compare only between sites with like neighbours, and to about 0.03 electron. A positive imbalance makes Vzz more positive, but uneven p orbitals, which aren't counted, often outweigh it.", "The remaining notes are on the crystal's structure and ground state.", "Without a U, the gap in r²SCAN of a compound with moments on an open d shell can be several times too narrow."]}, "run_times": {"this_property": ["r²SCAN single point with electric field gradients (28 atoms, 180 k-points, spin-polarised): 9 s on 16 vCPUs (Intel Xeon).", "r²SCAN single point (28 atoms, 180 k-points, spin-polarised): 5 s on 16 vCPUs (AMD EPYC).", "Together these used 3.7 vCPU-minutes."]}}